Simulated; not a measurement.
{"formula": "YRhTe", "space_group": "F-43m", "property": "lattice thermal conductivity", "of": {"temperature_K": 600}, "method": {"name": "the phonons' Boltzmann equation with three-phonon, four-phonon and isotope scattering, and wave-like tunnelling between branches, on forces from r²SCAN", "program": "The DFT code, phono3py 4.13 and FourPhonon 1.3, with our own scripts for the force constants", "known_error": "In our test of r²SCAN near 300 K on 44 crystals that are bonded in three dimensions, it lay typically 13% above single crystals' measured values and 50% above polycrystals', and one in ten was off by a factor of 2."}, "notes": ["The crystal is taken as perfectly ordered, and any mixing of its elements on one kind of site, as in a solid solution, would usually lower the conductivity, and greatly if their masses differ widely.", "The conductivity is a mean over directions, for the perfect lattice as it is at 0 K, whether or not that survives to this temperature.", "The force constants were fitted to the forces in 78 randomly displaced supercells, with Born charges found by perturbation theory with r²SCAN.", "The strongest bonds set the cubic forces' share, which says little of a loosely held atom.", "The carriers' medians are weighted by the heat that each mode carries, and that of the free path needn't be the product of the other two. These medians follow whichever modes still carry the heat, so more scattering can raise them.", "Branches are counted from the lowest at each wavevector.", "The phonons' mesh has 4,913 wavevectors, and a listed mode's share of the heat is that of all its equivalent wavevectors together. The modes nearest Γ also stand for the longer waves that the mesh misses, so their shares, and those of the lowest frequencies, depend on the mesh. The four-phonon rates are sampled at random, so the lifetime and share of a mode that is scattered mostly that way can be far off.", "Tunnelling between branches is in the conductivity, and is left out of the shares of the heat and of the medians.", "The grains' walls are taken to scatter every phonon.", "Wavevectors q are in the reciprocal axes of the conventional cell.", "The values leave out spin–orbit coupling."], "caution": "The crystal's structure or ground state is in some doubt; see the notes after the results.", "values": {"conductivity_W_per_m_K": 3.3, "isotopically_pure_conductivity_W_per_m_K": 3.3, "conductivity_in_100_nm_grains_W_per_m_K": 2.6, "frequency_below_which_heat_is_carried_in_100_nm_grains_cm-1": {"50%": 80, "90%": 123}, "percent_of_heat_by_the_lowest_three_branches_in_100_nm_grains": 87, "lattice_thermal_diffusivity_mm2_per_s": 1.8, "isochoric_heat_capacity_MJ_per_m3_K": 1.79, "heat_carriers": {"median_free_path_nm": 12, "median_speed_km_per_s": 2.3, "median_lifetime_ps": 4.5, "percent_of_heat_capacity_that_carries_half_the_heat": 2.9}, "frequency_below_which_heat_is_carried_cm-1": {"50%": 72, "90%": 120}, "percent_of_heat_by_frequency_cm-1": {"0 to 20": 5, "20 to 40": 23, "40 to 60": 12, "60 to 80": 18, "80 to 100": 19, "100 to 120": 13, "120 to 140": 5, "over 140": 5}, "percent_of_heat_by_branch": {"1": 22, "2": 29, "3": 39, "4": 3, "5": 2, "6": 1, "7 to 9": 4}, "modes_that_carry_the_most_heat": [{"branch": 3, "at": "q = (2/17, 0, 0)", "equivalent_wavevectors": 6, "frequency_cm-1": 29, "speed_km_per_s": 4.7, "lifetime_ps": 63, "percent_of_heat": 5.4}, {"branch": 3, "at": "q = (1/17, 1/17, 1/17)", "equivalent_wavevectors": 8, "frequency_cm-1": 24, "speed_km_per_s": 4.6, "lifetime_ps": 36, "percent_of_heat": 4.2}, {"branch": 3, "at": "q = (3/17, 1/17, 1/17)", "equivalent_wavevectors": 24, "frequency_cm-1": 46, "speed_km_per_s": 4.5, "lifetime_ps": 7.9, "percent_of_heat": 1.9}, {"branch": 1, "at": "q = (1/17, 1/17, 1/17)", "equivalent_wavevectors": 8, "frequency_cm-1": 13, "speed_km_per_s": 2.5, "lifetime_ps": 52, "percent_of_heat": 1.8}, {"branch": 2, "at": "q = (1/17, 1/17, 1/17)", "equivalent_wavevectors": 8, "frequency_cm-1": 13, "speed_km_per_s": 2.5, "lifetime_ps": 52, "percent_of_heat": 1.8}, {"branch": 2, "at": "q = (3/17, 3/17, 1/17)", "equivalent_wavevectors": 24, "frequency_cm-1": 34, "speed_km_per_s": 2.5, "lifetime_ps": 27, "percent_of_heat": 1.8}, {"branch": 3, "at": "q = (2/17, 2/17, 0)", "equivalent_wavevectors": 12, "frequency_cm-1": 39, "speed_km_per_s": 4.5, "lifetime_ps": 11, "percent_of_heat": 1.4}, {"branch": 3, "at": "q = (5/17, 3/17, 1/17)", "equivalent_wavevectors": 48, "frequency_cm-1": 79, "speed_km_per_s": 3.8, "lifetime_ps": 4.5, "percent_of_heat": 1.4}], "heat_capacity_weighted_anharmonic_linewidth_percent_of_frequency": 1.8, "cubic_forces_at_classical_thermal_displacements_percent_of_harmonic": 23, "four_phonon_percent_of_heat_carrying_phonons_scattering": 19, "tunnelling_percent_of_conductivity": 3}, "structure": {"cell": {"a": 6.501}, "sites": [["Y", "4a", 0, 0, 0], ["Rh", "4c", 0.25, 0.25, 0.25], ["Te", "4b", 0.5, 0.5, 0.5]], "relaxed_in": "r²SCAN", "starting_structure": "a calculated one from the Alexandria database"}, "ground_state": {"method": "r²SCAN", "program": "dft", "energy_above_hull_meV_per_atom": 0, "magnetic_order": "none"}, "notes_on_the_results": {"notes": ["The conductivity would be 32% higher without four-phonon scattering, and unchanged in the relaxation-time approximation.", "Our own correction for the longest sound waves, which phono3py's mesh samples poorly, gives 7% of the conductivity.", "Tunnelling isn't calculated again for the mean values without four-phonon scattering, with one isotope of each element and in grains, but is held at 0.08 W/(m K).", "By the fitted force constants, the lowest optical mode at Γ is 137 cm⁻¹, with 53% of its kinetic energy on Rh and 47% on Te; and the lowest mode of the waves that double the cell, at L, is 85 cm⁻¹, moving the atoms mostly across the wavevector, with 63% of its kinetic energy on Rh, 19% on Te and 18% on Y.", "A separate calculation of its harmonic spectrum, by frozen waves, found no imaginary mode at its own wavevectors.", "The remaining notes are on the crystal's structure and ground state.", "Without spin–orbit coupling, a narrow gap in r²SCAN of a compound of Sb, Te, Hg or Tl can be too wide as well as too narrow."]}, "run_times": {"this_property": ["Drawing of randomly displaced supercells: 1 s on 4 vCPUs (Intel Xeon).", "r²SCAN single point, 76 runs: from 14 s (18 atoms, 12 k-points) to 59 s (27 atoms, 16 k-points) on 4 vCPUs, summing to 34 min.", "r²SCAN single point, 6 runs (30 atoms): from 15 s (16 k-points) to 28 s (30 k-points) on 16 vCPUs, summing to 2.0 min.", "r²SCAN DFPT permittivity and Born charges with their ground state (3 atoms, 8×8×8 k-mesh, 11×11×11 k-mesh for the density and further k-points of its own for the field's response): 85 s on 4 vCPUs (AMD EPYC).", "phono3py and FourPhonon, phonon Boltzmann transport with three-phonon scattering and randomly sampled four-phonon processes, after a fit of force constants to given forces (3 atoms, 4,913 three-phonon q-points): 88 s on 16 vCPUs (AMD EPYC).", "Together these used 3.3 vCPU-hours."]}}